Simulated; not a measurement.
{"formula": "FePd15Cu4", "space_group": "P4/mmm", "property": "orbital make-up of the electronic states", "method": {"name": "r²SCAN, with Löwdin's projections of the states", "program": "our DFT code", "known_error": "In our tests on 61 crystals, our DFT code and VASP agreed within 0.05 eV on a centre and 1 point on a share nine times in ten, but another choice of orbitals often changes a share by 10 to 60% of itself, and typically moves a centre by 0.1 eV, or by 0.3 for an early metal's d and 0.7 for a metal's p."}, "notes": ["Our DFT code projects the states on free atoms' orbitals, made orthogonal by Löwdin's method, and our own script averages over energy, so counts and shares are approximate.", "A shell's centre is the mean energy of the middle 80% of its filled states, over all its element's atoms, and its marks are the means around their 10% and 90% points. Its count includes its share of the bonds, so a formally empty shell has one too.", "Energies are from the Fermi level, and states are counted down to −12 eV. A shell may have gaps between its marks, so its centre is a mean and needn't be a level. Weight in a distant band can pull a mark far out, and the centre too.", "Densities of states are of both spins, and are converged to about 5%, except beside narrow peaks and in dips. Those at the Fermi level are averaged over about 0.1 eV, so beside a steep edge they take in its tail.", "The rest of the states lies in shells that aren't named, such as most elements' outer s, or in no orbital, as between the atoms. Most metals' empty p shells aren't projected on, so their neighbours' counts and shares take in part of that weight.", "The remaining notes are on the crystal's structure and ground state.", "r²SCAN puts the magnetic metals Cr, Fe and Co too low in energy beside many of their compounds, so one that has been made can seem unstable, most of all where that element is among its competing phases.", "r²SCAN can give a metal moments that are too large, or that the real one lacks, and can choose the wrong order."], "values": {"filled_shells": {"Fe 3d": {"electrons_per_atom": 6.3, "centre_eV": -4.1, "lower_mark_eV": -5.6, "upper_mark_eV": -1.3}, "Pd 4d": {"electrons_per_atom": 9.3, "centre_eV": -2.73, "lower_mark_eV": -4.8, "upper_mark_eV": -0.7}, "Cu 3d": {"electrons_per_atom": 9.8, "centre_eV": -2.09, "lower_mark_eV": -3.7, "upper_mark_eV": -0.8}}, "states_at_the_fermi_level_per_eV_per_atom": 0.97, "mean_states_per_eV_per_atom_in_ranges_from_the_fermi_level": {"−1.5 to 0 eV": 1.68, "−0.3 to 0 eV": 0.97, "0 to 0.3 eV": 0.8, "0 to 1.5 eV": 0.48}, "shares_at_the_fermi_level_percent": {"Pd 4d": 82, "Fe 3d": 4, "Cu 3d": 3, "the rest": 10}, "states_at_the_fermi_level_per_eV_per_atom_of_its_element": {"Fe 3d": 0.71, "Pd 4d": 1.07, "Cu 3d": 0.17}}, "structure": {"cell": {"a": 3.852, "c": 19.124}, "sites": [["Fe", "1a", 0, 0, 0], ["Pd", "1c", 0.5, 0.5, 0], ["Pd", "2e", 0, 0.5, 0.5], ["Pd", "2h", 0.5, 0.5, 0.2003], ["Pd", "2h", 0.5, 0.5, 0.4006], ["Pd", "4i", 0, 0.5, 0.0997], ["Pd", "4i", 0, 0.5, 0.3007], ["Cu", "2g", 0, 0, 0.201], ["Cu", "2g", 0, 0, 0.4001]], "relaxed_in": "r²SCAN", "starting_structure": "a calculated one from the Alexandria database"}, "ground_state": {"method": "r²SCAN", "program": "our DFT code", "energy_above_hull_meV_per_atom": 16, "magnetic_order": "antiferromagnetic"}, "notes_on_the_results": {"notes": ["Within 1.5 eV of the Fermi level the density of states, per eV and atom and averaged over about 0.1 eV, is highest (2.48) at −0.70 eV. Within 1.5 eV of the Fermi level it is lowest (0.24) at +1.45 eV."]}, "run_times": {"this_property": ["Our DFT code, r²SCAN single point with density of states (40 atoms, 243 k-points, 867-point k-mesh for the density of states, spin-polarised): 7.2 min on 16 vCPUs (Intel Xeon)."]}}